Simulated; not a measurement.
{"formula": "Ca3Mg8Zn3", "space_group": "Immm", "property": "plasma frequency and Fermi velocity", "method": {"name": "r²SCAN", "program": "The DFT code and BoltzTraP2 26.3.1", "known_error": "In our tests on 28 metals, its plasma frequencies missed the measured ones by 13% in the median and were mostly too high, most of all in the magnets Fe and FeSn, at 1.7 and 2.6 times the measured."}, "notes": ["BoltzTraP2 interpolated the bands from 2106 irreducible k-points. The sums over the Fermi surface are at 300 K, without spin–orbit coupling. The plasma frequency is Drude's, unscreened. All electrons are taken to have one mean free path λ, which isn't calculated. Correlations that make electrons heavier are left out."], "structure": {"cell": {"a": 4.834, "b": 10.836, "c": 12.981}, "sites": [["Ca", "2a", 0, 0, 0], ["Ca", "4i", 0, 0, 0.2957], ["Mg", "8l", 0, 0.2952, 0.1233], ["Mg", "8l", 0, 0.357, 0.3616], ["Zn", "2d", 0.5, 0, 0.5], ["Zn", "4h", 0, 0.1526, 0.5]], "relaxed_in": "r²SCAN", "starting_structure": "a calculated one from the Alexandria database"}, "values": {"plasma_frequency_eV": 4.79, "rms_fermi_velocity_1e5_m_per_s": 6.38, "resistivity_times_mean_free_path_1e-16_ohm_m2": 14.4, "lowest_plasma_frequency_eV": 4.19, "highest_plasma_frequency_eV": 5.26, "resistivity_times_mean_free_path_along_best_axis_1e-16_ohm_m2": 12.2, "resistivity_times_mean_free_path_along_worst_axis_1e-16_ohm_m2": 17.9}, "ground_state": {"method": "r²SCAN", "program": "dft", "energy_above_hull_meV_per_atom": 103, "magnetic_order": "none"}, "notes_on_the_results": {"notes": ["The plasma frequency is 5.26 eV along a, 4.85 along c and 4.19 along b, with a root mean square of 4.79. On their own k-mesh, these sums have 0.52 states per eV and atom at the Fermi level.", "The resistivity times λ is 12.2 × 10⁻¹⁶ Ω m² along a, 14.2 along c and 17.9 along b, with a harmonic mean of 14.4."]}, "run_times": {"this_property": ["r²SCAN single point with band energies, 9 runs (14 atoms, 135 k-points): from 5 s (bands at 54 k-points) to 55 s (bands at 2,106 k-points) on 16 vCPUs, summing to 3.4 min.", "BoltzTraP2, band interpolation and Boltzmann transport, 5 runs (14 atoms): from 3 s (8 bands, 54 irreducible k-points) to 25 s (9 bands, 2,106 irreducible k-points) on 4 vCPUs (AMD EPYC), summing to 50 s.", "Together these used 58 vCPU-minutes."]}}